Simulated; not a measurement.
{"material": "Cd(0001) on OsB₂(210) (ruthenium diboride structure)", "family": "metal films on borides", "design": {"metal": "Cd(0001)", "substrate": "OsB2(210)"}, "interface": "Cd(0001) on OsB₂(210) (ruthenium diboride structure)", "metal_structure": "hcp", "model": "A clean film on a clean face, at 0 K. It is strained to a common cell with at least six of its atoms to a layer, and never to a smaller one or a multiple of that, even where the two lattices match, so it usually meets the face at many different sites. The work of adhesion is the work to part them, or twice the metal's surface energy if that is less. The contact angle follows from it by the Young–Dupré equation.", "method": "r²SCAN+rVV10 with PAW at 450 eV, in the DFT code. The learned potential PET-MAD searched for the face's reconstruction and the film's placing, and DFT relaxed the lowest that it found, with the ceramic's lower half held and the film's outer layers rigid. There is no dipole correction. Each material's crystal and surface energy, and an insulator's band edges, were calculated once beforehand, and aren't among this design's timed runs.", "check_against_measurements": {"summary": "The work of adhesion was compared with published wetting, mostly read at second hand (Samsonov 1973, Passerone 2006 and 2007, and others). Nearly all is of liquid drops, whose works were divided by 0.78, the median ratio of the liquids' measured tensions to the calculated surface energies. On 18 pairs, changes were 1.21 J/m² off, against 1.36 for predicting none. All 18 were calculated to wet fully, though 13 were measured at over 90°, perhaps on oxidised faces. Each value is then twice the metal's surface energy, whatever the substrate. With one disputed pair, Cu on TiB₂, the method is no better than predicting no change. The height is unchecked. Those pairs are all on TiB₂, ZrB₂ and HfB₂, so the other borides are unchecked, as are films of Sb, Bi and compounds.", "properties": {"work of adhesion": {"bar": "missed, with an error in a change of 1.21 J/m² where at most 0.45 was allowed, and 55% of signs right where 80% were needed", "least_change_taken_as_resolved": "1.3 J/m²"}}}, "caution": "Some of these results are doubtful; see the notes after them.", "work_of_adhesion_J_per_m2": 0.92, "work_to_part_J_per_m2": 1.75, "work_to_part_before_sides_relax_J_per_m2": 2.32, "work_to_part_by_PET_MAD_J_per_m2": 1.3, "given_back_as_sides_relax_J_per_m2": {"film": 0.46, "ceramic": 0.11}, "contact_angle_degrees": 0, "metal_surface_energy_J_per_m2": 0.46, "ceramic_surface_energy_mean_of_both_faces_J_per_m2": 2.79, "first_layer_above_highest_ceramic_atom_angstrom": 1.63, "first_layer_to_nearest_ceramic_atom": {"Cd–B": {"least_angstrom": 2.41, "mean_angstrom": 2.77, "film_atoms": 10, "film_atoms_near_the_least": 8, "near_means_within_angstrom": 0.35}, "Cd–Os": {"least_angstrom": 2.83, "mean_angstrom": 3.09, "film_atoms": 10, "film_atoms_near_the_least": 8, "near_means_within_angstrom": 0.35}}, "in_the_top_angstrom_of_a_cell_of_the_bare_face": "3 B and 2 Os", "area_angstrom2": 79.6, "film_principal_strains": [0.0555, -0.0117], "angle_as_laid_between_film_shortest_in_plane_bond_and_face_shortest_repeat_degrees": 18.9, "k_mesh": [4, 3, 1], "crystals": ["OsB₂ is indexed in Pmmn, with a = 2.871 Å, b = 4.674 Å, c = 4.071 Å, as DFT relaxed it. It started from the Crystallography Open Database's entry 1510804, which PET-MAD relaxed first."], "structure_relaxed_by_PET_MAD": {"cell_angstrom": [[0.0, -8.143, 0.0], [9.779, -4.071, 0.0], [0.0, 0.0, 28.977]], "elements": ["B", "B", "Os", "Os", "B", "B", "B", "B", "Os", "Os", "B", "B", "B", "B", "Os", "Os", "B", "B", "B", "B", "Os", "Os", "B", "B", "B", "B", "Os", "Os", "B", "B", "B", "B", "Os", "Os", "B", "B", "B", "B", "Os", "Os", "B", "B", "B", "B", "Os", "Os", "B", "B", "B", "B", "Os", "Os", "B", "B", "B", "B", "Os", "Os", "B", "B", "B", "B", "Os", "Os", "B", "B", "B", "B", "Os", "Os", "B", "B", "Cd", "Cd", "Cd", "Cd", "Cd", "Cd", "Cd", "Cd", "Cd", "Cd", "Cd", "Cd", "Cd", "Cd", "Cd", "Cd", "Cd", "Cd", "Cd", "Cd", "Cd", "Cd", "Cd", "Cd", "Cd", "Cd", "Cd", "Cd", "Cd", "Cd", "Cd", "Cd", "Cd", "Cd", "Cd", "Cd", "Cd", "Cd", "Cd", "Cd"], "positions_angstrom": [[1.739, -6.596, 5.5], [1.739, -2.525, 5.5], [0.96, -4.596, 5.911], [0.96, -0.524, 5.911], [0.084, -2.508, 5.973], [0.084, -6.579, 5.973], [4.416, -5.528, 6.166], [4.416, -9.6, 6.166], [3.499, -7.491, 6.41], [3.499, -3.419, 6.41], [2.705, -5.504, 6.522], [2.705, -1.433, 6.522], [6.997, -6.61, 6.831], [6.997, -10.682, 6.831], [6.099, -4.656, 7.118], [6.099, -8.727, 7.118], [5.289, -6.652, 7.223], [5.289, -2.581, 7.223], [9.659, -5.504, 7.437], [9.659, -9.575, 7.437], [8.74, -7.497, 7.566], [8.74, -11.568, 7.566], [7.915, -5.505, 7.938], [7.915, -9.576, 7.938], [2.566, -6.662, 8.157], [2.566, -2.591, 8.157], [1.71, -4.686, 8.539], [1.71, -8.757, 8.539], [0.809, -6.654, 8.666], [0.809, -2.583, 8.666], [5.208, -5.542, 8.838], [5.208, -9.614, 8.838], [4.341, -7.51, 9.104], [4.341, -3.438, 9.104], [3.473, -5.542, 9.371], [3.473, -1.471, 9.371], [7.864, -6.672, 9.524], [7.864, -10.743, 9.524], [7.015, -4.707, 9.834], [7.009, -8.777, 9.803], [6.132, -6.671, 10.05], [6.132, -2.605, 10.041], [0.757, -5.558, 10.237], [0.752, -1.487, 10.244], [9.633, -7.526, 10.426], [9.638, -11.598, 10.408], [8.781, -5.551, 10.771], [8.79, -9.633, 10.73], [3.422, -6.703, 10.934], [3.419, -2.632, 10.932], [2.577, -4.733, 11.268], [2.582, -8.806, 11.278], [1.671, -6.712, 11.437], [1.668, -2.633, 11.445], [6.093, -5.578, 11.685], [6.097, -9.649, 11.633], [5.227, -7.566, 11.829], [5.226, -3.482, 11.837], [4.367, -5.59, 12.002], [4.374, -9.657, 11.991], [8.707, -6.702, 12.317], [8.712, -10.772, 12.296], [7.865, -4.737, 12.612], [7.879, -8.781, 12.51], [6.975, -6.71, 12.76], [6.986, -10.757, 12.73], [1.5, -5.599, 12.889], [1.515, -1.52, 12.922], [0.684, -7.603, 13.11], [0.685, -3.524, 13.121], [9.63, -5.591, 13.433], [9.624, -9.673, 13.448], [11.253, -14.64, 15.57], [8.87, -11.545, 15.442], [8.88, -8.43, 15.404], [7.416, -13.962, 15.383], [13.101, -16.316, 13.991], [13.122, -12.301, 14.037], [11.525, -18.575, 15.552], [15.63, -15.482, 14.831], [15.817, -12.376, 14.702], [14.336, -18.046, 15.847], [11.973, -15.929, 18.098], [10.987, -12.989, 17.978], [9.851, -10.036, 17.998], [8.961, -15.289, 17.971], [14.841, -16.037, 18.052], [13.772, -13.473, 16.724], [12.841, -10.762, 18.194], [7.964, -12.517, 18.071], [16.676, -13.827, 17.37], [15.769, -19.263, 18.107], [10.561, -14.864, 20.692], [9.583, -12.014, 20.692], [8.605, -9.164, 20.692], [7.628, -14.456, 20.692], [13.495, -15.271, 20.692], [12.517, -12.421, 20.692], [11.539, -17.714, 20.692], [16.428, -15.678, 20.692], [15.45, -12.828, 20.692], [14.473, -18.121, 20.692], [11.865, -15.949, 23.477], [10.887, -13.099, 23.477], [9.909, -10.249, 23.477], [8.931, -15.542, 23.477], [14.798, -16.356, 23.477], [13.821, -13.506, 23.477], [12.843, -10.656, 23.477], [7.953, -12.692, 23.477], [16.754, -13.914, 23.477], [15.776, -19.206, 23.477]]}, "structure_relaxed_by_DFT": {"cell_angstrom": [[0.0, -8.143, 0.0], [9.779, -4.071, 0.0], [0.0, 0.0, 28.977]], "elements": ["B", "B", "Os", "Os", "B", "B", "B", "B", "Os", "Os", "B", "B", "B", "B", "Os", "Os", "B", "B", "B", "B", "Os", "Os", "B", "B", "B", "B", "Os", "Os", "B", "B", "B", "B", "Os", "Os", "B", "B", "B", "B", "Os", "Os", "B", "B", "B", "B", "Os", "Os", "B", "B", "B", "B", "Os", "Os", "B", "B", "B", "B", "Os", "Os", "B", "B", "B", "B", "Os", "Os", "B", "B", "B", "B", "Os", "Os", "B", "B", "Cd", "Cd", "Cd", "Cd", "Cd", "Cd", "Cd", "Cd", "Cd", "Cd", "Cd", "Cd", "Cd", "Cd", "Cd", "Cd", "Cd", "Cd", "Cd", "Cd", "Cd", "Cd", "Cd", "Cd", "Cd", "Cd", "Cd", "Cd", "Cd", "Cd", "Cd", "Cd", "Cd", "Cd", "Cd", "Cd", "Cd", "Cd", "Cd", "Cd"], "positions_angstrom": [[1.739, -6.596, 5.5], [1.739, -2.525, 5.5], [0.96, -4.596, 5.911], [0.96, -0.524, 5.911], [0.084, -2.508, 5.973], [0.084, -6.579, 5.973], [4.416, -5.528, 6.166], [4.416, -9.6, 6.166], [3.499, -7.491, 6.41], [3.499, -3.419, 6.41], [2.705, -5.504, 6.522], [2.705, -1.433, 6.522], [6.997, -6.61, 6.831], [6.997, -10.682, 6.831], [6.099, -4.656, 7.118], [6.099, -8.727, 7.118], [5.289, -6.652, 7.223], [5.289, -2.581, 7.223], [9.659, -5.504, 7.437], [9.659, -9.575, 7.437], [8.74, -7.497, 7.566], [8.74, -11.568, 7.566], [7.915, -5.505, 7.938], [7.915, -9.576, 7.938], [2.566, -6.662, 8.157], [2.566, -2.591, 8.157], [1.71, -4.686, 8.539], [1.71, -8.757, 8.539], [0.809, -6.654, 8.666], [0.809, -2.583, 8.666], [5.208, -5.542, 8.838], [5.208, -9.614, 8.838], [4.341, -7.51, 9.104], [4.341, -3.438, 9.104], [3.473, -5.542, 9.371], [3.473, -1.471, 9.371], [7.864, -6.672, 9.524], [7.864, -10.743, 9.524], [7.013, -4.698, 9.842], [7.013, -8.769, 9.823], [6.13, -6.666, 10.051], [6.129, -2.596, 10.044], [0.745, -5.57, 10.218], [0.74, -1.498, 10.218], [9.614, -7.535, 10.4], [9.616, -11.608, 10.385], [8.774, -5.556, 10.755], [8.779, -9.638, 10.738], [3.41, -6.707, 10.918], [3.408, -2.639, 10.915], [2.566, -4.738, 11.28], [2.57, -8.807, 11.279], [1.67, -6.719, 11.418], [1.671, -2.644, 11.421], [6.062, -5.57, 11.697], [6.074, -9.64, 11.65], [5.191, -7.546, 11.817], [5.199, -3.464, 11.816], [4.348, -5.58, 12.026], [4.354, -9.646, 12.009], [8.67, -6.72, 12.325], [8.66, -10.796, 12.324], [7.859, -4.746, 12.583], [7.864, -8.799, 12.535], [6.945, -6.708, 12.784], [6.945, -10.764, 12.768], [1.488, -5.612, 12.897], [1.49, -1.533, 12.907], [0.667, -7.608, 13.063], [0.679, -3.513, 13.079], [9.617, -5.608, 13.446], [9.613, -9.693, 13.434], [11.135, -14.499, 15.556], [9.078, -11.694, 15.542], [8.862, -8.531, 15.408], [7.438, -14.027, 15.362], [13.137, -16.148, 13.999], [13.1, -12.21, 14.049], [11.567, -18.302, 15.483], [15.795, -15.521, 14.908], [15.804, -12.419, 14.708], [14.362, -18.008, 15.762], [11.945, -15.879, 18.022], [11.007, -12.926, 17.967], [9.856, -10.015, 17.954], [8.959, -15.247, 17.893], [14.798, -16.056, 17.98], [13.783, -13.456, 16.66], [12.851, -10.712, 18.107], [7.923, -12.507, 18.041], [16.652, -13.782, 17.623], [15.763, -19.17, 18.028], [10.542, -14.837, 20.574], [9.564, -11.987, 20.574], [8.586, -9.137, 20.574], [7.608, -14.43, 20.574], [13.475, -15.244, 20.574], [12.497, -12.394, 20.574], [11.52, -17.687, 20.574], [16.409, -15.651, 20.574], [15.431, -12.801, 20.574], [14.453, -18.094, 20.574], [11.845, -15.922, 23.36], [10.868, -13.073, 23.36], [9.89, -10.223, 23.36], [8.912, -15.515, 23.36], [14.779, -16.33, 23.36], [13.801, -13.48, 23.36], [12.823, -10.63, 23.36], [7.934, -12.666, 23.36], [16.735, -13.887, 23.36], [15.757, -19.18, 23.36]]}, "work_of_adhesion_is_capped": "The calculated work to part is larger than the metal's own work of cohesion, so the work of adhesion is the latter. The work to part is the interface's, and a margin of under about 0.1 J/m² doesn't settle which would break first.", "notes_on_the_results": {"warnings": ["The first layer's atoms have moved sideways against one another by 0.6 Å in rms, so that layer has turned or rearranged under the rest of the film, and the results are for that structure. In PET-MAD this placing takes 1.30 J/m² to part, against a median of 1.30 for all 16."]}, "run_times": ["search of a film's placings with PET-MAD (112 atoms): 105 s on 16 vCPUs (AMD EPYC).", "r²SCAN+rVV10 relaxation of a slab, 5 runs (40 to 112 atoms): 71 to 1,541 s each on 16 vCPUs (Intel Xeon)."]}